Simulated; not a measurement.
{"material": "amorphous In₂O₃", "defect": "F in place of O", "method": "These results are calculated by density functional theory, in the hybrid HSE06 unless a key names another functional. The film is modelled by 6 periodic cells, with no surface, which were chosen from 8 for a low energy and a wide gap. First the learned potential PET-MAD-S 1.6 quenched them from the melt at about 60 K/ps, with springs to keep hot anions from pairing. r²SCAN then aged each by keeping whichever of over 100 local disturbances lowered it, and r²SCAN+rVV10 relaxed it to zero stress. Plain r²SCAN then relaxed its atoms once more. Each site is a random O atom of a cell. The film only relaxes about the defect, and isn't melted or annealed with it, so an impurity that was there during growth may be bonded otherwise. Our plane-wave PAW DFT code relaxed each charge at fixed volume and spin, first in r²SCAN (500 eV) from distorted starts and from the neighbouring charges' structures, and then in HSE06 (450 eV) from the best of those, at the k-point (¼, ¼, ¼), with Γ too for the band edges. Spin–orbit coupling and zero-point motion are left out. Charged cells have Kumagai and Oba's correction, and vertical levels that of Gake et al., both in our own code, with the film's dielectric constants from perturbation theory in r²SCAN, at Γ in one to three of its cells.", "known_error": "In our tests, mostly on vacancies, H and main-group guests in oxides and nitrides, a site's thermodynamic level in HSE06 moved by 0.05 eV in VASP at the same structures (root mean square), by 0.2 in a cell four times as large, and by 0.2 with 60% more starts, which moved a mean of six sites by 0.1. Most hardly moved, and a few by 1 eV or more. Those starts moved HSE06's vertical levels by 0.4 eV, and formation energies in both HSE06 and r²SCAN by 0.2, apart from two sites in Si₃N₄. Where we compared them, HSE06's gaps of such cells lay from about 1.5 eV under measured ones (SiO₂ and AlN) to about 1 over (Nb₂O₅), so whether a level near an edge is in a real film's gap isn't settled.", "check_against_measurements": "In HSE06, eleven vertical levels in amorphous oxides were 0.9 eV from measured absorption, photoemission and detrapping energies (root mean square), which misses our bar of 0.6, though an absorption also has the attraction that these leave out. The error in a change was 1.2 eV, against 2.1 for predicting none. HSE06's thermodynamic levels in two silicate glasses failed against redox potentials in melts: under 80% of pairs were in order, and changes were worse than predicting none. A melt compensates each charge and these cells don't, and the errors follow the defect's charge, by about 1 eV for each unit.", "definitions": "A level is the Fermi level at which two relaxed charges are equal in energy, whatever barrier lies between them. A vertical level keeps the atoms of its first charge, and has no attraction between electron and hole. Each method's edges are its own highest filled and lowest empty levels of the same cell with nothing added. They can be tail states, and they and the film's own traps can lie on the miscoordinated atoms that a fast quench leaves. U is the level at which a charge gains an electron less that at which it loses one. It is given only at sites where every carrier is on or beside the defect, so its mean needn't be the difference of the mean levels. A carrier counts as spread if under about half of it lies in a sphere of 15 atoms' volume. So small a cell can't hold a shallow, hydrogen-like state. A state with no unpaired electron is spin-restricted. Each method has its own state of each charge, which is the lowest that it found, except that one with a spread carrier has to be 0.7 eV lower to count, and one with a carrier trapped elsewhere 0.5 eV. Charges that weren't tried can be lower, as the film itself can trap further carriers. A bond is any contact within 0.45 Å of the covalent radii's sum that no third atom bridges at over 80°. Formation energies have the Fermi level at the method's own valence edge, and exchange atoms with F₂ molecules and O₂ molecules. They leave out what the glass itself gained, where undoing the defect shows a gain. An atom's spin or share is that in its Voronoi cell.", "charges_tried": ["+1", "0", "−1"], "site": "3 of 6", "place_angstrom": [2.92, 9.96, 8.8], "bonds_of_the_O_that_was_there_in_r2scan": "In at 2.05, In at 2.07, In at 2.23, In at 2.28 Å", "the_host_cells_atoms_by_number_of_bonds_in_r2scan": {"In": {"5": 12, "6": 27, "7": 3}, "O": {"3": 9, "4": 54}}, "structure_before_relaxing_made_from_the_r2scan_host": {"lattice_angstrom": [[11.157, -0.24, 0.018], [-0.244, 11.034, -0.193], [0.017, -0.194, 11.084]], "positions_angstrom": {"In1": [0.47, 8.95, 3.51], "In2": [3.55, 8.64, 10.26], "In3": [1.09, 5.48, 7.4], "In4": [9.21, 4.5, 9.95], "In5": [7.95, 6.46, 6.85], "In6": [1.01, 10.67, 9.83], "In7": [0.74, 6.39, 1.38], "In8": [0.86, 4.03, 4.41], "In9": [8.56, 1.21, 9.35], "In10": [11.67, 1.39, 7.48], "In11": [6.11, 6.5, 10.21], "In12": [6.25, 3.25, 8.93], "In13": [3.61, 3.58, 2.26], "In14": [5.99, 6.28, 3.59], "In15": [4.14, 3.35, 5.49], "In16": [9.55, 10.64, 0.84], "In17": [5.46, 0.88, 3.47], "In18": [9.49, 3.65, 6.98], "In19": [9.84, 6.18, 4.03], "In20": [6.58, 3.97, 1.04], "In21": [2.51, 0.36, 5.22], "In22": [7.52, 0.49, 6.23], "In23": [6.46, 9.7, 0.56], "In24": [8.75, 7.3, 1.02], "In25": [5.17, 8.95, 5.55], "In26": [7.95, 8.87, 3.91], "In27": [1.12, 2.9, 10.88], "In28": [4.37, 0.89, 0.36], "In29": [7.74, 9.24, 8.67], "In30": [1.61, 0.7, 2.09], "In31": [5.0, 0.0, 8.32], "In32": [10.63, 7.41, 9.22], "In33": [3.22, 5.49, 10.63], "In34": [4.6, 6.03, 7.37], "In35": [2.7, 6.57, 4.72], "In36": [7.37, 3.56, 4.64], "In37": [2.17, 9.01, 7.15], "In38": [3.51, 8.71, 2.14], "In39": [9.76, 3.06, 2.04], "In40": [10.11, 0.87, 4.12], "In41": [3.2, 2.87, 8.47], "In42": [10.21, 9.56, 6.38], "O43": [4.48, 7.74, 3.77], "O44": [10.48, 7.41, 2.28], "O45": [2.34, 7.29, 11.41], "O46": [11.59, 2.15, 3.17], "O47": [0.45, 10.48, 7.79], "O48": [2.77, 2.06, 6.6], "O49": [2.87, 4.49, 3.97], "O50": [7.67, 5.64, 0.16], "O51": [9.03, -0.25, 7.83], "O52": [0.63, 6.06, 5.23], "O53": [3.76, 10.48, 6.22], "O54": [8.0, 10.67, 10.46], "O55": [8.98, 1.17, 2.35], "O56": [1.64, 1.67, 9.26], "O57": [5.71, 4.85, 5.12], "O58": [0.26, 1.12, 0.41], "O59": [8.79, 10.46, 4.99], "O60": [6.82, 1.4, 8.03], "O61": [1.27, 7.44, 8.21], "O62": [9.19, 7.98, 7.71], "O63": [7.86, 4.43, 8.14], "O64": [9.8, 8.12, 4.79], "O65": [3.57, 1.82, 3.9], "O66": [5.04, 8.04, 0.63], "O67": [5.2, 10.19, 10.09], "O68": [8.83, 2.22, 5.49], "O69": [5.4, 2.26, 1.7], "O70": [1.91, 7.46, 2.98], "O71": [3.68, 7.68, 6.34], "O72": [5.12, 5.07, 2.12], "O73": [2.73, 2.16, 1.0], "O74": [2.94, 5.16, 6.44], "O75": [2.05, 4.72, 1.01], "O76": [7.92, 3.87, 2.69], "O77": [4.59, 1.72, 9.54], "O78": [6.85, 7.59, 5.31], "O79": [4.83, 3.87, 7.57], "O80": [2.47, 10.46, 0.33], "O81": [7.9, 6.83, 2.96], "O82": [4.1, 6.83, 9.28], "O83": [-0.35, 10.62, 2.59], "O84": [10.3, 5.34, 8.24], "O85": [6.23, 9.78, 7.26], "O86": [6.24, 10.34, 4.36], "O87": [10.07, 2.36, 8.57], "O88": [10.81, 4.73, 2.88], "O89": [7.68, 2.82, 10.48], "O90": [2.0, 4.4, 9.26], "O91": [10.4, 3.61, 0.18], "O92": [8.73, 5.08, 5.48], "O93": [10.6, 9.11, 10.46], "O94": [0.36, 3.59, 6.43], "O95": [6.38, 6.82, 8.09], "O96": [7.57, 8.02, 10.38], "O97": [6.04, 2.02, 5.14], "O98": [8.12, 9.28, 1.8], "O99": [5.14, -0.52, 1.96], "O100": [1.11, 9.32, 5.44], "O101": [5.18, 4.52, 10.42], "O102": [0.42, 0.77, 5.58], "O103": [10.32, 6.18, 10.9], "O104": [2.32, 10.29, 3.16], "F105": [2.92, 9.96, 8.8]}}, "gap_in_hse06_ev": 2.2, "gap_in_r2scan_ev": 1.2, "levels": [{"charges": "+1/0", "above_valence_edge_in_hse06_ev": null, "below_conduction_edge_in_hse06_ev": null, "notes_on_hse06": ["Here there is no value, as a carrier is spread over the cell at charge 0."]}, {"charges": "0/−1", "above_valence_edge_in_hse06_ev": null, "below_conduction_edge_in_hse06_ev": null, "notes_on_hse06": ["Here there is no value, as a carrier is spread over the cell at charge 0 and −1."]}], "gained_by_the_glass_itself_in_hse06_ev": 0.07, "states_in_hse06": [{"charge": "+1", "unpaired_electrons": 0, "lowest_of_the_charges_tried_at_fermi_levels": "throughout the gap", "formation_energy_in_hse06_ev": -3.55, "formation_energy_in_r2scan_ev": -2.84, "correction_included_in_hse06_ev": 0.12, "bonds_of_the_added_F": "In at 2.10, In at 2.14 Å", "unpaired_electrons_tried_in_either_method": [0], "starts": {"HSE06": 2, "r²SCAN": 6}, "largest_force_ev_per_angstrom": 0.047, "relaxed_positions_of_atoms_that_moved_over_0.15_angstrom": {"In2": [3.36, 8.58, 10.49], "In6": [0.78, 10.68, 9.8], "In15": [4.1, 3.54, 5.46], "In17": [5.58, 0.99, 3.45], "In21": [2.73, 0.48, 5.2], "In25": [5.28, 8.93, 5.7], "In29": [7.88, 9.21, 8.8], "In31": [5.19, -0.01, 8.38], "In32": [10.8, 7.3, 9.3], "In33": [3.08, 5.46, 10.49], "In35": [2.61, 6.79, 4.71], "In38": [3.67, 8.9, 2.45], "In42": [10.09, 9.49, 6.49], "O43": [4.5, 7.73, 3.94], "O45": [1.83, 7.16, 10.87], "O47": [0.55, 10.28, 7.7], "O51": [9.13, -0.3, 7.94], "O53": [3.77, 10.54, 6.39], "O61": [1.26, 7.41, 8.04], "O65": [3.75, 1.96, 3.99], "O66": [4.81, 8.1, 0.81], "O67": [5.01, 10.15, 10.14], "O70": [2.02, 7.55, 2.7], "O71": [3.83, 7.75, 6.54], "O74": [2.96, 5.28, 6.36], "O80": [2.32, 10.5, 0.21], "O84": [10.39, 5.25, 8.32], "O85": [6.36, 9.76, 7.36], "O87": [10.15, 2.24, 8.48], "O90": [1.99, 4.28, 9.15], "O93": [10.41, 9.11, 10.36], "O95": [6.38, 6.66, 8.16], "O96": [7.41, 8.04, 10.48], "O97": [6.26, 1.96, 5.13], "O100": [1.7, 8.74, 5.11], "O102": [0.57, 0.49, 5.56], "O104": [2.35, 10.48, 3.15]}}, {"charge": "0", "unpaired_electrons": 1, "carriers": "some spread over the cell", "bonds_of_the_added_F": "In at 2.10, In at 2.15 Å", "atoms_with_most_spin": [{"atom": "In38", "spin": 0.02, "from_the_added_atom_angstrom": 4.9, "bonds": "O at 2.08, O at 2.15, O at 2.17, O at 2.17, O at 2.21 Å"}], "other_minima": [{"uncorrected_energy_over_this_in_hse06_ev": 0.06, "unpaired_electrons": 1}], "unpaired_electrons_tried_in_either_method": [1], "starts": {"HSE06": 4, "r²SCAN": 16}, "largest_force_ev_per_angstrom": 0.022, "relaxed_positions_of_atoms_that_moved_over_0.15_angstrom": {"In2": [3.36, 8.57, 10.48], "In6": [0.78, 10.67, 9.8], "In15": [4.1, 3.53, 5.46], "In17": [5.59, 0.98, 3.44], "In21": [2.72, 0.48, 5.19], "In25": [5.27, 8.94, 5.69], "In29": [7.87, 9.21, 8.8], "In31": [5.19, 0.0, 8.38], "In32": [10.8, 7.3, 9.3], "In33": [3.08, 5.45, 10.49], "In35": [2.61, 6.78, 4.71], "In38": [3.66, 8.89, 2.44], "In42": [10.09, 9.49, 6.49], "O43": [4.5, 7.72, 3.94], "O45": [1.83, 7.15, 10.88], "O47": [0.55, 10.28, 7.7], "O51": [9.13, -0.3, 7.94], "O53": [3.77, 10.54, 6.39], "O61": [1.26, 7.41, 8.04], "O65": [3.75, 1.96, 3.97], "O66": [4.83, 8.09, 0.8], "O67": [5.01, 10.14, 10.13], "O70": [2.01, 7.55, 2.7], "O71": [3.83, 7.76, 6.54], "O74": [2.96, 5.28, 6.36], "O80": [2.31, 10.5, 0.21], "O85": [6.36, 9.77, 7.35], "O87": [10.15, 2.25, 8.49], "O90": [1.98, 4.28, 9.15], "O93": [10.41, 9.11, 10.36], "O95": [6.38, 6.68, 8.17], "O96": [7.41, 8.04, 10.48], "O97": [6.25, 1.95, 5.14], "O100": [1.69, 8.73, 5.12], "O102": [0.56, 0.49, 5.55], "O104": [2.35, 10.47, 3.15]}}, {"charge": "−1", "unpaired_electrons": 0, "carriers": "some spread over the cell", "bonds_of_the_added_F": "In at 2.10, In at 2.15 Å", "other_minima": [{"uncorrected_energy_over_this_in_hse06_ev": 0.07, "unpaired_electrons": 0}], "unpaired_electrons_tried_in_either_method": [0, 2], "starts": {"HSE06": 2, "r²SCAN": 38}, "largest_force_ev_per_angstrom": 0.036, "relaxed_positions_of_atoms_that_moved_over_0.15_angstrom": {"In2": [3.35, 8.57, 10.47], "In6": [0.78, 10.67, 9.79], "In10": [11.73, 1.36, 7.34], "In15": [4.11, 3.53, 5.45], "In17": [5.59, 0.99, 3.44], "In21": [2.73, 0.48, 5.18], "In25": [5.28, 8.95, 5.68], "In29": [7.88, 9.2, 8.79], "In31": [5.19, -0.01, 8.37], "In32": [10.82, 7.3, 9.3], "In33": [3.08, 5.45, 10.47], "In35": [2.61, 6.77, 4.7], "In38": [3.67, 8.89, 2.43], "In42": [10.09, 9.48, 6.49], "O43": [4.51, 7.73, 3.93], "O45": [1.81, 7.15, 10.85], "O47": [0.56, 10.27, 7.69], "O51": [9.15, -0.3, 7.95], "O53": [3.78, 10.54, 6.38], "O61": [1.26, 7.41, 8.02], "O65": [3.74, 1.96, 3.95], "O66": [4.83, 8.08, 0.78], "O67": [5.02, 10.13, 10.12], "O70": [2.02, 7.53, 2.69], "O71": [3.85, 7.76, 6.54], "O74": [2.97, 5.28, 6.35], "O80": [2.31, 10.49, 0.2], "O84": [10.39, 5.25, 8.31], "O85": [6.37, 9.77, 7.34], "O87": [10.15, 2.25, 8.48], "O90": [1.98, 4.28, 9.13], "O93": [10.41, 9.1, 10.36], "O95": [6.39, 6.68, 8.17], "O96": [7.42, 8.04, 10.48], "O97": [6.23, 1.98, 5.15], "O100": [1.7, 8.71, 5.11], "O102": [0.57, 0.48, 5.54], "O104": [2.34, 10.46, 3.14]}}]}